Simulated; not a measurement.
{"formula": "Ag2MnSiSe4", "space_group": "Pmn2_1", "property": "relaxed structure and formation energy", "method": {"name": "r²SCAN+rVV10", "program": "dft"}, "notes": ["A learned potential took the relaxation's first steps, and DFT finished it. No distortion of lower symmetry was looked for, except any that an order of spins or orbitals brings, so the crystal may be unstable against one.", "The hull is built from a list of measured and predicted phases of these elements, in the same method. Most of those were relaxed by a learned potential and then loosely by DFT, which in a few left the potential's cell as it was.", "In our tests the cohesive energies of 22 transition metals missed by 0.4 eV per atom on average, and a compound carries its elements' errors in proportion.", "A label such as Se1 counts that element's sites, in the structure's order.", "Our list of phases has no other structure of this formula, so none was compared.", "The relaxed crystal is itself among the listed phases, one from the Materials Project.", "Its gap is called direct or indirect in the zone of the magnetic cell, which is twice as large as the crystal's primitive cell and folds its bands.", "Without a U, the gap in r²SCAN+rVV10 of a compound with moments on an open d shell can be several times too narrow.", "r²SCAN+rVV10 can choose the wrong magnetic order, or give one to a crystal that really has none."], "structure": {"cell": {"a": 7.882, "b": 7.256, "c": 6.802}, "sites": [["Ag", "4b", 0.2633, 0.1854, 0], ["Mn", "2a", 0, 0.6453, 0.0345], ["Si", "2a", 0, 0.3249, 0.524], ["Se", "2a", 0, 0.3326, 0.1891], ["Se", "2a", 0, 0.61, 0.6617], ["Se", "4b", 0.2364, 0.1645, 0.6206]], "relaxed_in": "r²SCAN+rVV10", "before_relaxation": {"source": "a calculated one from the Materials Project", "space_group": "Pmn2_1", "cell": {"a": 8.051, "b": 7.316, "c": 6.896}, "sites": [["Ag", "4b", 0.2486, 0.1734, 0], ["Mn", "2a", 0, 0.6437, 0.0176], ["Si", "2a", 0, 0.3361, 0.5202], ["Se", "2a", 0, 0.34, 0.1853], ["Se", "2a", 0, 0.626, 0.6483], ["Se", "4b", 0.2357, 0.1772, 0.618]]}}, "values": {"formation_energy_eV_per_atom": -0.457, "energy_above_hull_meV_per_atom": 25, "cohesive_energy_eV_per_atom": 3.64, "band_gap_eV": 1.4, "gap_is_direct": true, "least_direct_gap_eV": 1.4, "density_g_per_cm3": 5.25, "volume_Å3_per_atom": 24.31, "magnetic_order": "antiferromagnetic", "kind_of_order_is_decided_in_this_method": true, "net_moment_μB_per_formula_unit": 0.0, "dimensions_of_bonding": 3, "is_polar": true, "nearest_neighbours_Å": {"Si–Se": 2.27, "Mn–Se": 2.5, "Ag–Se": 2.59}, "neighbours": {"Ag": "4 Se (1 at 2.59, 1 at 2.63 and 2 at 2.67 Å) [AgSe₄ tetrahedron, angles 97 to 121°]", "Mn": "4 Se (1 at 2.50, 1 at 2.55 and 2 at 2.56 Å) [MnSe₄ tetrahedron, angles 106 to 113°]", "Si": "4 Se (1 at 2.27, 1 at 2.28 and 2 at 2.29 Å) [SiSe₄ tetrahedron]", "Se1": "1 Si at 2.28 Å, 1 Mn at 2.50 Å and 2 Ag at 2.67 Å", "Se2": "1 Si at 2.27 Å, 1 Mn at 2.55 Å and 2 Ag at 2.63 Å", "Se3": "1 Si at 2.29 Å, 1 Mn at 2.56 Å and 2 Ag at 2.59 and 2.67 Å"}, "shortest_distances_of_other_pairs_Å": {"Ag–Ag": 3.73, "Ag–Mn": 3.88, "Mn–Si": 3.95, "Ag–Si": 3.98}, "lowest_mixture_of_other_formulas": [{"formula": "Ag8SiSe6", "space_group": "Pmn2_1", "share_of_atoms": 0.469, "formation_energy_eV_per_atom": -0.23, "structure_is_from": "Alexandria"}, {"formula": "SiSe2", "space_group": "P2_1/c", "share_of_atoms": 0.281, "formation_energy_eV_per_atom": -0.504, "structure_is_by_analogy": true}, {"formula": "MnSe", "space_group": "P6_3/mmc", "share_of_atoms": 0.25, "formation_energy_eV_per_atom": -0.93, "structure_is_from": "the Materials Project"}], "energy_above_that_mixture_meV_per_atom": 25}, "notes_on_the_results": {"notes": ["Through its 4 Se, Ag shares corners with 4 Ag (Ag–Se–Ag 91 to 111°), 4 Mn and 4 Si. Through its 4 Se, Mn shares corners with 8 Ag and 4 Si. Through its 4 Se, Si shares corners with 8 Ag and 4 Mn.", "The formation energy is relative to fcc Ag, antiferromagnetic δ-Mn (lower in r²SCAN+rVV10 than its usual form), diamond Si and trigonal Se.", "The SiSe₂ in the mixture lies 15 meV per atom below a measured form, which is in space group Ibam (COD 2107125)."], "on_the_method": {"known_error": "On compounds with a large volume per atom in our tests, it missed measured formation enthalpies by 0.06 eV per atom and volumes by 1.7% on average. Its competing phases and elements may have used any of our builds. Put on one zero, their energies agreed within 0.13 meV per atom in nine of ten, but about one magnetic run in fifty ended in another state."}}, "run_times": {"relaxation_and_ground_state": ["The learned potential PET-OMat, first guess at the structure, which DFT may not use (16 atoms): 12 s on 4 vCPUs (AMD EPYC).", "r²SCAN+rVV10 single point, 2 runs (16 atoms, spin-polarised): 39 s (36 k-points) and 68 s (108 k-points) on 4 vCPUs (AMD EPYC).", "r²SCAN+rVV10 single point (16 atoms, 96 k-points, spin-polarised): 18 s on 16 vCPUs (AMD EPYC).", "r²SCAN+rVV10 relaxation (16 atoms, 36 k-points, spin-polarised, 6 steps): 96 s on 4 vCPUs (Intel Xeon 6975P-C).", "r²SCAN+rVV10 single point, 8 runs (spin-polarised): from 10 s (16 atoms, 36 k-points, light settings) to 42 s (32 atoms, 54 k-points) on 16 vCPUs (AMD EPYC), summing to 3.3 min.", "r²SCAN+rVV10 single point, 3 runs (16 atoms, spin-polarised, light settings): from 21 s (36 k-points) to 25 s (32 k-points) on 4 vCPUs (AMD EPYC), summing to 68 s.", "r²SCAN+rVV10 single point with band energies, 2 runs (32 atoms, 54 k-points, spin-polarised): 5 s (bands at 5 k-points) and 7 s (bands at 58 k-points) on one H100 GPU.", "Together these used 76 vCPU-minutes and 12 s of an H100."]}}